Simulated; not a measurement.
{"formula": "Na3CuAs3", "space_group": "C2/m", "property": "Bader charges", "method": {"name": "r²SCAN, with Bader's analysis of the density", "program": "our DFT code", "known_error": "In our tests on over 100 crystals, our DFT code's and VASP's mean charges of an element differed by 0.01 e in the median, and by about 0.3 e at most, in perchlorates, where our DFT code's match a calculation with all the electrons."}, "notes": ["Sites are numbered by element in the order of the structure's list, and are given only where an element's atoms differ by 0.05 e or more.", "A Bader charge is not an oxidation state: in a salt it's usually smaller, and in an alloy it also counts how the atoms share the space.", "Our own script averages the atoms' charges, and gives any maximum of the density on a bond between two like atoms of a non-metal or metalloid to those atoms.", "Electrons between the atoms, as in an electride, count as an atom's unless the density has a maximum there."], "values": {"mean_charges_e": {"Na": 0.82, "Cu": 0.07, "As": -0.85}, "charges_of_unlike_sites_e": {"As1": -0.75, "As2": -0.78, "As3": -1.01}, "mean_basin_volumes_Å3": {"Na": 9.5, "Cu": 17.5, "As": 33.0}}, "structure": {"cell": {"a": 10.496, "b": 4.379, "c": 13.569, "beta": 111.62}, "sites": [["Na", "4i", 0.0227, 0, 0.3749], ["Na", "4i", 0.0991, 0, 0.918], ["Na", "4i", 0.251, 0, 0.2299], ["Cu", "4i", 0.2556, 0, 0.5951], ["As", "4i", 0.371, 0, 0.4617], ["As", "4i", 0.3907, 0, 0.9231], ["As", "4i", 0.4504, 0, 0.7648]], "relaxed_in": "r²SCAN", "starting_structure": "a calculated one from the Alexandria database"}, "ground_state": {"method": "r²SCAN", "program": "our DFT code", "energy_above_hull_meV_per_atom": 20, "magnetic_order": "none"}, "run_times": {"this_property": ["Our DFT code, r²SCAN single point with Bader charges (14 atoms, 400 k-points): 24 s on 16 vCPUs (Intel Xeon)."]}}